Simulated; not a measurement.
{"formula": "Sr2GeO4", "space_group": "Pna2_1", "property": "point defect", "of": {"defect": "Cl on O's site", "site": ["O", "4a", 0.1364, 0.3313, 0.6134]}, "method": {"name": "DD-RSH-CAM supercell at one k-point, with the atoms held where r²SCAN left them after a search in PBEsol, and corrected for its size", "program": "VASP 6.6.1, with our DFT code for the band gap and the permittivities, and pydefect 0.10.1 for the correction", "known_error": "Seventeen donors' levels were 0.19 eV from measured ones on average, but the six deeper than 0.1 eV were 0.4 off and the worst 1.7."}, "notes": ["Only the nearest neighbours are listed, so longer bonds may be left out.", "In our tests on nine oxides of Zn, Cd or main-group metals, DD-RSH-CAM's gap was always wider than the measured one, by 0.7 eV on average. So this gap may be too wide, and levels may lie nearer one edge or both than is given.", "The remaining notes are on the crystal's structure and ground state.", "The gap in r²SCAN is typically 20 to 30% too narrow, by our tests."], "caution": "Some of these results are doubtful; see the notes after them.", "values": {"host_band_gap_eV": 7.38, "stable_charges": [1, -1], "transition_levels": [{"charges": "+1/-1", "above_valence_band_eV": 5.68, "below_conduction_band_eV": 1.71}]}, "structure": {"cell": {"a": 14.306, "b": 5.877, "c": 9.936}, "sites": [["Sr", "4a", 0.0442, 0.2237, 0], ["Sr", "4a", 0.1209, 0.203, 0.3672], ["Sr", "4a", 0.1286, 0.728, 0.7721], ["Sr", "4a", 0.2035, 0.7088, 0.142], ["Ge", "4a", 0.0207, 0.2723, 0.6536], ["Ge", "4a", 0.2355, 0.7188, 0.486], ["O", "4a", 0.005, 0.0458, 0.7651], ["O", "4a", 0.0301, 0.4782, 0.2221], ["O", "4a", 0.0433, 0.7865, 0.0051], ["O", "4a", 0.1232, 0.82, 0.5186], ["O", "4a", 0.1364, 0.3313, 0.6134], ["O", "4a", 0.2025, 0.1444, 0.135], ["O", "4a", 0.2038, 0.4652, 0.9305], ["O", "4a", 0.2478, 0.5074, 0.3624]], "relaxed_in": "r²SCAN", "starting_structure": "a calculated one from the Materials Project"}, "ground_state": {"method": "r²SCAN", "program": "our DFT code", "energy_above_hull_meV_per_atom": 0, "magnetic_order": "none"}, "notes_on_the_results": {"notes": ["Charges from +1 to −1 were calculated, in a supercell of 112 atoms whose images lie 11.5 Å apart. There, at one mean-value k-point, away from Γ, VASP relaxed eleven defect structures with PBEsol, and then, with r²SCAN, the best at each charge that the defect held. A relaxation stops, often at its first step in the second functional, once it is predicted to gain under 4 meV more in the first or 8 meV in the second, and that gain is counted. One that runs out of steps may have up to 50 meV left. The size correction (after Kumagai and Oba) uses a static permittivity of 12.1 to 13.5 by axis. Of three sites it is on the one that is lowest at a charge of +1, by 0.09 and 0.12 eV in PBEsol. Its other charges were started only there, and on another site its levels may differ. Of the eight sites that O has, only three were calculated.", "VASP then ran DD-RSH-CAM on three of the defect's structures and on the perfect cell, with the atoms held. Those are the states that were stable in r²SCAN or might become so, and the hybrid hasn't tested any other charge. The valence-band top is the perfect cell's highest level, moved by r²SCAN's step from its k-point to the true top, and the gap of 7.4 eV is DD-RSH-CAM's by our DFT code. DD-RSH-CAM's share of exact exchange falls from 100% at short range to 31% at long range, which is the inverse of the crystal's electronic permittivity, and is half way between at 0.3 Å.", "As the Fermi level rises through the gap, the defect's charge goes from +1 to −1. (+1/−1) lies 5.68 eV above the valence-band top and 1.71 eV below the conduction-band bottom. It takes more than one electron at once (negative U), and there the charge 0 lies 0.20 eV higher.", "Counting from the valence-band top, the study from r²SCAN's energies, in HSE06's gap of 5.5 eV, has (+1/−1) at 4.10 eV. That puts (+1/−1) 1.37 eV below HSE06's conduction-band bottom.", "At a charge of +1, it has 1 Ge at 2.18 Å and 3 Sr at 2.71 to 2.94 Å, where O had 1 Ge at 1.74 Å and 3 Sr at 2.42 to 2.82 Å. At a charge of −1, it has 3 Sr at 2.64 to 2.87 Å, 6 O at 2.85 to 3.18 Å and 2 Ge at 2.92 to 3.00 Å, where O had 2 Ge at 1.74 to 2.97 Å, 3 Sr at 2.42 to 2.82 Å and 6 O at 2.85 to 3.14 Å, and one Ge atom has moved 1.3 Å away from the defect's site.", "At a charge of −1, DD-RSH-CAM leaves a force of 1.2 eV/Å, net of any in the perfect cell, on an atom, so that state might gain up to some tenths of an eV by relaxing."]}, "run_times": {"this_property": ["Our DFT code, r²SCAN DFPT permittivity and Born charges with their ground state (56 atoms, 12 k-points, further k-points of its own for the field's response): 85 s on 16 vCPUs (AMD EPYC).", "Our DFT code, RPA@r²SCAN dielectric matrix at one q-point with its ground state (56 atoms, 2 k-points, 3,485 empty bands, 100 eV screening cutoff): 8.3 min on 16 vCPUs (AMD EPYC).", "Our DFT code, DD-RSH-CAM single point (56 atoms, 8 k-points): 4.7 min on 32 vCPUs (AMD EPYC).", "Our DFT code, r²SCAN single point (56 atoms, 12 k-points): 36 s on 4 vCPUs (AMD EPYC).", "Our DFT code, HSE06 single point (56 atoms, 8 k-points): 2.8 min on 32 vCPUs (AMD EPYC).", "Our DFT code, r²SCAN single point with band energies (56 atoms, 30 k-points, bands at 4 k-points): 22 s on 16 vCPUs (AMD EPYC).", "Our DFT code, r²SCAN DFPT Γ-point phonons, permittivity and Born charges with their ground state (56 atoms, 12 k-points, further k-points of its own for the field's response): 6.8 min on 16 vCPUs (AMD EPYC).", "pydefect, finite-size charge corrections, 12 runs: 2 to 3 s each on 4 vCPUs, summing to 27 s.", "Its runs, timed or not, include those on the perfect crystal, and the semilocal search for the defect's structures."]}}